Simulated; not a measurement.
{"formula": "Sr2CoWO6", "space_group": "C2/m", "property": "Bader charges", "method": {"name": "r²SCAN+U (U = 2.3 eV on Co and 3 eV on W), with Bader's analysis of the density", "program": "our DFT code", "known_error": "In our tests on over 100 crystals, our DFT code's and VASP's mean charges of an element differed by 0.01 e in the median, and by about 0.3 e at most, in perchlorates, where our DFT code's match a calculation with all the electrons."}, "notes": ["A Bader charge is not an oxidation state: in a salt it's usually smaller, and in an alloy it also counts how the atoms share the space.", "Our own script averages the atoms' charges, and gives any maximum of the density on a bond between two like atoms of a non-metal or metalloid to those atoms.", "The values leave out spin–orbit coupling.", "The remaining notes are on the crystal's structure and ground state.", "A measured crystal that otherwise matches it is reported with a distortion to a lower symmetry, which the calculated one lacks.", "In our tests on oxides, the gap in r²SCAN with a U missed measured ones by 0.5 eV on average, and was about as often too wide as too narrow.", "r²SCAN+U can choose the wrong magnetic order, or give one to a crystal that really has none."], "structure": {"cell": {"a": 9.719, "b": 5.596, "c": 5.647, "beta": 125.54}, "sites": [["Sr", "4i", 0.2512, 0, 0.7467], ["Co", "2a", 0, 0, 0], ["W", "2d", 0, 0.5, 0.5], ["O", "4i", 0.2608, 0, 0.2042], ["O", "8j", 0.03, 0.2595, 0.2917]], "relaxed_in": "r²SCAN+U (U = 2.3 eV on Co and 3 eV on W)", "starting_structure": "a calculated one from the Materials Project"}, "values": {"mean_charges_e": {"Sr": 1.64, "Co": 1.45, "W": 3.16, "O": -1.32}, "mean_basin_volumes_Å3": {"Sr": 15.8, "Co": 8.8, "W": 8.3, "O": 12.7}}, "ground_state": {"method": "r²SCAN+U", "program": "our DFT code", "energy_above_hull_meV_per_atom": 0, "magnetic_order": "antiferromagnetic"}, "run_times": {"this_property": ["Our DFT code, r²SCAN+U single point with Bader charges (20 atoms, 192 k-points, spin-polarised): 38 s on 16 vCPUs (AMD EPYC)."]}}